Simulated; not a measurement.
{"formula": "RhSn", "space_group": "P2_13", "property": "core-level shift in X-ray photoemission", "of": {"line": "Sn 3d", "reference": "white tin, in space group 141"}, "method": {"name": "r²SCAN without spin–orbit coupling, with a core electron lifted to the Fermi level on one atom in a supercell of 32 atoms, and the valence electrons relaxed (ΔSCF). Our own script subtracts the reference crystal's result", "program": "VASP 6.6.1", "known_error": "In our tests on 43 lines of metals it missed the measured shifts by 0.3 eV on average, and Pd's and Pt's in intermetallics were about 0.6 too high."}, "notes": ["A positive shift is a higher binding energy than the reference's. The initial-state part is from the level's depth in the ground state, and the screening part is positive where the hole is screened less well than in the reference. Satellites, vibrations and surfaces are left out.", "The level's depth is from the crystal's own cell, and the screening part from two runs of the supercell with the same settings, with the hole and without. There the hole's atom is a species of its own, and the others may have softer PAW files.", "The reference was calculated at its measured structure.", "The remaining notes are on the crystal's structure and ground state.", "A real form can lie above another if it is made at high pressure or temperature. DFT can also misrank two forms, as r²SCAN puts rutile above anatase, and hcp Co above bcc."], "caution": "The crystal's structure or ground state is in some doubt; see the notes after the results.", "structure": {"cell": {"a": 5.154}, "sites": [["Rh", "4a", 0.1054, 0.1054, 0.1054], ["Sn", "4a", 0.4101, 0.4101, 0.4101]], "relaxed_in": "r²SCAN", "starting_structure": "a measured one from the Crystallography Open Database"}, "values": {"binding_energy_from_the_fermi_level_eV": 485.18, "binding_energy_shift_eV": 0.28, "initial_state_part_eV": -0.03, "screening_part_eV": 0.3, "counted_from": "the Fermi level", "reference_counted_from": "the Fermi level"}, "ground_state": {"method": "r²SCAN", "program": "our DFT code", "energy_above_hull_meV_per_atom": 27, "magnetic_order": "none"}, "notes_on_the_results": {"notes": ["The remaining notes are on the crystal's structure and ground state.", "The crystal lies 27 meV per atom above another structure of this formula, one built by analogy with a form of RhGe, in space group Pnma."]}, "run_times": {"this_property": ["VASP, r²SCAN ground state with its core levels, 2 runs: 51 s (2 atoms, 4,320 k-points) and 76 s (8 atoms, 686 k-points) on 16 vCPUs.", "VASP, r²SCAN ΔSCF core-level binding energy from a ground state and a core-hole run, 2 runs (32 atoms): 2.8 min (3×3×3 k-mesh) and 7.0 min (4×4×4 k-mesh) on 16 vCPUs.", "Together these used 3.2 vCPU-hours.", "Its runs, timed or not, include those on its reference."]}}